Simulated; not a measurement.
{"formula": "EuNiGeSi", "space_group": "Cmcm", "property": "magnetic ground state among collinear orders", "method": {"name": "r²SCAN", "program": "dft", "known_error": "On compounds whose moments are Eu's in our tests, it told rightly whether a magnet has a net moment or is an antiferromagnet in 40 of 65, gave a net moment to 25 of the 51 antiferromagnets, and gave moments to all 6 that have no magnetic order. Its competing phases and elements may have used any of our builds. Put on one zero, their energies agreed within 0.13 meV per atom in nine of ten, but about one magnetic run in fifty ended in another state."}, "notes": ["The moments are spins alone, and a site's is that within a sphere whose radius is about 0.4 of its atom's shortest bond.", "r²SCAN puts Eu's filled 4f levels too high, which narrows the gap of a compound of divalent Eu or closes it, and its volume can be 5% too small. It also binds trivalent Eu too weakly, by about 0.6 eV for each Eu atom beyond its usual error, in our test against measurement.", "r²SCAN can choose the wrong magnetic order in a metal."], "caution": "Some of these results are doubtful; see the notes after them.", "structure": {"cell": {"a": 4.164, "b": 16.785, "c": 4.074}, "sites": [["Eu", "4c", 0, 0.1096, 0.25], ["Ni", "4c", 0, 0.3154, 0.25], ["Ge", "4c", 0, 0.4559, 0.25], ["Si", "4c", 0, 0.7501, 0.25]], "relaxed_in": "r²SCAN", "starting_structure": "a guess, made by putting other elements into another crystal's structure, and relaxing or resizing it with learned potentials"}, "values": {"magnetic_order": "antiferromagnetic", "kind_of_order_is_decided_in_this_method": true, "net_moment_μB_per_formula_unit": 0.0, "site_moments_μB": {"Eu": [6.68, -6.68], "Ni": [0.04, -0.04]}, "list_of_orders": [{"order": "the ground state's order (spins opposed in all of the Eu–Eu pairs at 4.07 Å, all at 4.17 Å, half at 4.21 Å and half at 5.55 Å)", "energy_meV_per_magnetic_atom": -21}, {"order": "spins opposed in all of the Eu–Eu pairs at 4.07 Å, none at 4.17 Å, half at 4.21 Å and half at 5.55 Å", "energy_meV_per_magnetic_atom": -15.8}, {"order": "spins opposed in none of the Eu–Eu pairs at 4.07 Å, all at 4.17 Å, all at 4.21 Å and half at 5.55 Å", "energy_meV_per_magnetic_atom": -13.1}, {"order": "spins opposed in none of the Eu–Eu pairs at 4.07 Å, none at 4.17 Å, all at 4.21 Å and all at 5.55 Å", "energy_meV_per_magnetic_atom": -7.2}, {"order": "parallel spins", "energy_meV_per_magnetic_atom": 0}]}, "ground_state": {"method": "r²SCAN", "program": "dft", "energy_above_hull_meV_per_atom": 0}, "notes_on_the_results": {"notes": ["By their coarse meshes of k-points, the list's energies can be several meV off.", "Spins are opposed in all of the Eu–Eu pairs at 4.07 Å and in all at 4.16 Å.", "This is the lowest state found from eight collinear starts. The list's distances and energies, per Eu, are from rougher runs with fewer k-points, on the structure relaxed from parallel spins. With the two compared states relaxed and with the full k-points, this state lies 22 meV per Eu below parallel spins. The list leaves out further states, from −5.8 up."]}}